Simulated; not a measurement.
{"formula": "Cs4Ga5Al", "space_group": "C2", "property": "effective masses", "method": {"name": "r²SCAN without spin–orbit coupling or phonons, as the bare bands' conductivity masses, averaged over each edge's carriers at 300 K", "program": "The DFT code and BoltzTraP2 26.3.1", "known_error": "In our tests against HSE06 with spin–orbit coupling, r²SCAN's mean masses were 8% off for the electrons of 12 semiconductors and 13% off for the holes of nine, which were mostly too light."}, "notes": ["A carrier's mass is the harmonic mean over directions.", "The distance to the next band is the least at one k-point, among the states within 0.1 eV of the edge.", "Coordinates of k are in the reciprocal axes of the conventional cell."], "caution": "The crystal's structure or ground state is in some doubt; see the notes after the results.", "values": {"electron_mass_mₑ": 0.45, "electron_masses_by_direction_mₑ": {"along b": 0.25, "at 20° from c": 0.47, "at 20° from the normal to the bc plane": 2.3}, "electron_density_of_states_mass_mₑ": 0.65, "effective_density_of_conduction_states_at_300_K_per_cm3": 1.3e+19, "conduction_bottom_at": "zone-boundary point k = (0, 0, 0.5)", "distance_to_the_next_conduction_band_eV": 0.52, "hole_mass_mₑ": 2.4, "hole_masses_by_direction_mₑ": {"at 21° from [101]": 1.2, "along b": 4.1, "at 2° from [10−1]": 7.1}, "hole_density_of_states_mass_mₑ": 4.8, "effective_density_of_valence_states_at_300_K_per_cm3": 2.7e+20, "valence_top_at": "near k = (0, 0.52, 0)", "distance_to_the_next_valence_band_eV": 0.48}, "structure": {"cell": {"a": 16.777, "b": 6.177, "c": 12.327, "beta": 131.02}, "sites": [["Cs", "4c", 0.1052, 0, 0.3641], ["Cs", "4c", 0.2279, 0.4974, 0.8324], ["Ga", "2a", 0, 0.8055, 0], ["Ga", "4c", 0.0511, 0.5094, 0.9211], ["Ga", "4c", 0.1538, 0.4991, 0.2043], ["Al", "2a", 0, 0.2065, 0]], "relaxed_in": "r²SCAN", "starting_structure": "a calculated one from the Alexandria database"}, "ground_state": {"method": "r²SCAN", "program": "dft", "energy_above_hull_meV_per_atom": 53, "magnetic_order": "none"}, "notes_on_the_results": {"notes": ["The remaining notes are on the crystal's structure and ground state.", "In r²SCAN, a gap as narrow as this crystal's is often half the real one, or less."]}, "run_times": {"this_property": ["r²SCAN single point with band energies, 6 runs (10 atoms, 48 k-points): from 13 s (bands at 39 k-points) to 66 s (bands at 320 k-points) on 16 vCPUs (Intel Xeon), summing to 3.4 min.", "r²SCAN single point with band energies (10 atoms, 48 k-points, bands at 1 k-point): 41 s on 4 vCPUs (Intel Xeon).", "BoltzTraP2, band interpolation and Boltzmann transport (10 atoms, 5 bands, 730 irreducible k-points): 23 s on 4 vCPUs (AMD EPYC).", "Together these used 58 vCPU-minutes."]}}